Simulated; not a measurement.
{"formula": "YTiAu4", "space_group": "P4/mmm", "property": "altermagnetism and spin splitting", "method": {"name": "r²SCAN", "program": "dft", "known_error": "Its classing of a given order agreed with a second analysis for all 137 antiferromagnets in our tests, so it is as sure as the calculated order and structure."}, "notes": ["The values leave out spin–orbit coupling.", "The remaining notes are on the crystal's structure and ground state.", "r²SCAN can give a metal moments that are too large, or that the real one lacks, and can choose the wrong order."], "values": {"is_altermagnet": false, "largest_spin_moment_within_a_sphere_μB": 0.62}, "structure": {"cell": {"a": 3.569, "c": 8.866}, "sites": [["Y", "1a", 0, 0, 0], ["Ti", "1d", 0.5, 0.5, 0.5], ["Au", "2g", 0, 0, 0.3443], ["Au", "2h", 0.5, 0.5, 0.1803]], "relaxed_in": "r²SCAN", "starting_structure": "a calculated one from the Alexandria database"}, "ground_state": {"method": "r²SCAN", "program": "dft", "energy_above_hull_meV_per_atom": 46, "magnetic_order": "antiferromagnetic"}, "notes_on_the_results": {"notes": ["In the calculated order, spins are parallel out to 7.98 Å, and opposed in all of the Ti–Ti pairs at 8.87 Å and in all at 9.56 Å. The real crystal's pattern can be another.", "It isn't an altermagnet, since a translation takes one spin's atoms to the other's, which makes the two spins' bands the same at every k-point. None of the orders that were searched is one."]}}